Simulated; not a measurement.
{"formula": "TiNbAu6", "space_group": "C2/m", "property": "plasma frequency and Fermi velocity", "method": {"name": "r²SCAN", "program": "The DFT code and BoltzTraP2 26.3.1", "known_error": "In our tests on 28 metals, its plasma frequencies missed the measured ones by 13% in the median and were mostly too high, most of all in the magnets Fe and FeSn, at 1.7 and 2.6 times the measured."}, "notes": ["BoltzTraP2 interpolated the bands from 1496 irreducible k-points. The sums over the Fermi surface are at 300 K, without spin–orbit coupling. The plasma frequency is Drude's, unscreened. All electrons are taken to have one mean free path λ, which isn't calculated. Correlations that make electrons heavier are left out.", "These are the figures of the magnetic order that is given, and can change much with that order."], "caution": "The crystal's structure or ground state is in some doubt; see the notes after the results.", "structure": {"cell": {"a": 8.652, "b": 4.285, "c": 8.647, "beta": 120.72}, "sites": [["Ti", "2a", 0, 0, 0], ["Nb", "2d", 0, 0.5, 0.5], ["Au", "4i", 0.1239, 0, 0.372], ["Au", "4i", 0.2492, 0, 0.7489], ["Au", "4i", 0.3742, 0, 0.1226]], "relaxed_in": "r²SCAN", "starting_structure": "a calculated one from the Alexandria database"}, "values": {"plasma_frequency_eV": 3.46, "rms_fermi_velocity_1e5_m_per_s": 3.94, "resistivity_times_mean_free_path_1e-16_ohm_m2": 17.3, "lowest_plasma_frequency_eV": 3.09, "highest_plasma_frequency_eV": 3.84, "resistivity_times_mean_free_path_along_best_axis_1e-16_ohm_m2": 14.1, "resistivity_times_mean_free_path_along_worst_axis_1e-16_ohm_m2": 20.7}, "ground_state": {"method": "r²SCAN", "program": "dft", "energy_above_hull_meV_per_atom": 83, "magnetic_order": "antiferromagnetic"}, "notes_on_the_results": {"notes": ["The plasma frequency is 3.84 eV along b, 3.39 at 8° from [101] and 3.09 at 8° from [10−1], with a root mean square of 3.46. On their own k-mesh, these sums have 0.51 states per eV and atom at the Fermi level.", "The resistivity times λ is 14.1 × 10⁻¹⁶ Ω m² along b, 18.5 at 6° from [101] and 20.7 at 6° from [10−1], with a harmonic mean of 17.3.", "The remaining notes are on the crystal's structure and ground state.", "Only some starts reach its moments, and DFT often gives such a metal moments that the real one lacks, so this one's may not be real."]}, "run_times": {"this_property": ["r²SCAN single point with band energies, 11 runs (16 atoms, 360 k-points, spin-polarised): from 46 s (bands at 82 k-points) to 2.6 min (bands at 374 k-points) on 16 vCPUs, summing to 16 min.", "BoltzTraP2, band interpolation and Boltzmann transport, 4 runs (16 atoms): from 4 s (18 bands, 82 irreducible k-points) to 14 s (18 bands, 1,496 irreducible k-points) on 4 vCPUs (AMD EPYC), summing to 27 s.", "Together these used 4.3 vCPU-hours."]}}